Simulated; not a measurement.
{"formula": "Ba4AgZn", "space_group": "P4/mmm", "property": "Bader charges", "method": {"name": "r²SCAN+rVV10, with Bader's analysis of the density", "program": "our DFT code", "known_error": "In our tests on over 100 crystals, our DFT code's and VASP's mean charges of an element differed by 0.01 e in the median, and by about 0.3 e at most, in perchlorates, where our DFT code's match a calculation with all the electrons."}, "notes": ["A Bader charge is not an oxidation state: in a salt it's usually smaller, and in an alloy it also counts how the atoms share the space.", "Our own script averages the atoms' charges, and gives any maximum of the density on a bond between two like atoms of a non-metal or metalloid to those atoms.", "Electrons between the atoms, as in an electride, count as an atom's unless the density has a maximum there."], "caution": "The crystal's structure or ground state is in some doubt; see the notes after the results.", "structure": {"cell": {"a": 4.098, "c": 15.245}, "sites": [["Ba", "2g", 0, 0, 0.3747], ["Ba", "2h", 0.5, 0.5, 0.127], ["Ag", "1a", 0, 0, 0], ["Zn", "1d", 0.5, 0.5, 0.5]], "relaxed_in": "r²SCAN+rVV10", "starting_structure": "a calculated one from the Alexandria database"}, "values": {"mean_charges_e": {"Ba": 0.73, "Ag": -1.49, "Zn": -1.44}, "mean_basin_volumes_Å3": {"Ba": 42.5, "Ag": 43.5, "Zn": 42.6}}, "ground_state": {"method": "r²SCAN+rVV10", "program": "our DFT code", "energy_above_hull_meV_per_atom": 3, "magnetic_order": "ferromagnetic", "kind_of_order_is_decided_in_this_method": false}, "notes_on_the_results": {"notes": ["The remaining notes are on the crystal's structure and ground state.", "The magnetic order is undecided, since no order with opposed spins was tried. DFT often gives a metal weak moments that the real one lacks, so this one's may not be real."]}, "run_times": {"this_property": ["Our DFT code, r²SCAN+rVV10 single point with Bader charges (6 atoms, 392 k-points, spin-polarised): 37 s on 16 vCPUs (AMD EPYC)."]}}